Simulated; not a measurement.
{"formula": "SbPSe3", "space_group": "Pnma", "property": "spin–orbit splittings at the band edges", "method": {"name": "r²SCAN with spin–orbit coupling", "program": "dft", "known_error": "In our tests on 11 semiconductors with no atom heavier than tellurium, r²SCAN's split-off energies were typically 5% under the measured ones (in Carrier and Wei, arXiv:cond-mat/0403409), while its gaps are usually too narrow, and its spin splittings have had only one test against measurement (Sakano et al., arXiv:1205.3005)."}, "notes": ["The bands, and so the gap, were made self-consistent with spin–orbit coupling, with no atom moved.", "The crystal has an inversion, which with time reversal keeps every level twofold, so no band's spins are split.", "Coordinates of k are in the reciprocal axes of the conventional cell."], "caution": "The crystal's structure or ground state is in some doubt; see the notes after the results.", "structure": {"cell": {"a": 9.251, "b": 3.777, "c": 14.223}, "sites": [["Sb", "4c", 0.0451, 0.25, 0.1405], ["P", "4c", 0.1398, 0.25, 0.5438], ["Se", "4c", 0.0147, 0.25, 0.3935], ["Se", "4c", 0.1773, 0.25, 0.9774], ["Se", "4c", 0.2833, 0.25, 0.7119]], "relaxed_in": "r²SCAN+rVV10", "starting_structure": "a calculated one from the Alexandria database"}, "values": {"r²SCAN_gap_without_the_coupling_eV": 0.46, "r²SCAN_gap_with_the_coupling_eV": 0.45, "valence_top_at": "near k = (0, 0.16, 0)", "conduction_bottom_at": "near k = (0.48, 0, 0)", "valence_spin_splitting_meV": 0, "valence_spin_splitting_coefficient_α_eV_Å": 0, "conduction_spin_splitting_meV": 0, "conduction_spin_splitting_coefficient_α_eV_Å": 0}, "ground_state": {"method": "r²SCAN+rVV10", "program": "dft", "energy_above_hull_meV_per_atom": 92, "magnetic_order": "none"}, "notes_on_the_results": {"notes": ["Without the coupling, neither edge is a threefold level that lies clear of the other bands, so no split-off energy is given.", "The remaining notes are on the crystal's structure and ground state.", "In r²SCAN+rVV10, a gap as narrow as this crystal's is often half the real one, or less."]}, "run_times": {"this_property": ["r²SCAN single point, 2 runs (20 atoms): 22 s (20 k-points) and 36 s (84 k-points) on 4 vCPUs (Intel Xeon).", "r²SCAN single point with band energies, 3 runs (20 atoms, 48 k-points): from 12 s (bands at 22 k-points) to 41 s (bands at 86 k-points) on 16 vCPUs (Intel Xeon), summing to 76 s.", "r²SCAN single point with band energies (20 atoms, 48 k-points, bands at 8 k-points): 33 s on 4 vCPUs (Intel Xeon).", "r²SCAN+SOC single point with band energies (20 atoms, 36 k-points, with a search for the band edges over many further k-points): 63 s on 16 vCPUs (Intel Xeon).", "Together these used 43 vCPU-minutes."]}}